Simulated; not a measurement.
{"formula": "Cu2Au7Ga2", "space_group": "C2/m", "property": "relaxed structure and formation energy", "method": {"name": "r²SCAN", "program": "dft", "known_error": "On alloys and other crystals with few anions or none in our tests, it missed measured formation enthalpies by 0.05 eV per atom and volumes by 1.5% on average. Its competing phases and elements may have used any of our builds. Put on one zero, their energies agreed within 0.13 meV per atom in nine of ten, but about one magnetic run in fifty ended in another state."}, "notes": ["A learned potential took the relaxation's first steps, and DFT finished it. No distortion of lower symmetry was looked for, except any that an order of spins or orbitals brings, so the crystal may be unstable against one.", "The values with spin–orbit coupling rest on a further run, with no atom moved. All the others leave it out.", "The hull is built from a list of measured and predicted phases of these elements, in the same method. Most of those were relaxed by a learned potential and then loosely by DFT, which in a few left the potential's cell as it was.", "In our tests the cohesive energies of 22 transition metals missed by 0.4 eV per atom on average, and a compound carries its elements' errors in proportion.", "The states at the Fermi level are averaged over about 0.1 eV.", "A label such as Au1 counts that element's sites, in the structure's order.", "The formation energy is relative to fcc Cu, fcc Au and α-Ga.", "Our list of phases has no other structure of this formula, so none was compared."], "structure": {"cell": {"a": 7.801, "b": 8.527, "c": 5.862, "beta": 109.18}, "sites": [["Cu", "4g", 0, 0.2449, 0], ["Au", "2c", 0, 0, 0.5], ["Au", "4i", 0.3941, 0, 0.719], ["Au", "8j", 0.1733, 0.2852, 0.6872], ["Ga", "4i", 0.1811, 0, 0.9899]], "relaxed_in": "r²SCAN", "before_relaxation": {"source": "a calculated one from the Alexandria database", "space_group": "C2/m", "cell": {"a": 7.946, "b": 8.634, "c": 5.892, "beta": 108.89}, "sites": [["Cu", "4g", 0, 0.2428, 0], ["Au", "2c", 0, 0, 0.5], ["Au", "4i", 0.4009, 0, 0.7167], ["Au", "8j", 0.1746, 0.2824, 0.687], ["Ga", "4i", 0.1885, 0, 0.9887]]}}, "values": {"formation_energy_eV_per_atom": -0.025, "energy_above_hull_meV_per_atom": 85, "cohesive_energy_eV_per_atom": 3.43, "band_gap_eV": 0.0, "states_at_fermi_level_per_eV_per_atom": 0.32, "unenhanced_sommerfeld_coefficient_mJ_per_K2_per_mol_of_atoms": 0.76, "density_g_per_cm3": 14.84, "volume_Å3_per_atom": 16.74, "magnetic_order": "none", "formation_energy_with_spin_orbit_eV_per_atom": -0.028, "band_gap_with_spin_orbit_eV": 0.0, "states_at_fermi_level_with_spin_orbit_per_eV_per_atom": 0.33, "dimensions_of_bonding": 3, "is_polar": false, "nearest_neighbours_Å": {"Cu–Ga": 2.53, "Au–Ga": 2.61}, "neighbours": {"Cu": "2 Ga at 2.53 Å and 6 Au (2 at 2.62, 2 at 2.63 and 2 at 2.69 Å)", "Au1": "2 Ga at 2.75 Å and 6 Au (4 at 2.82 and 2 at 2.92 Å)", "Au2": "2 Ga at 2.65 and 3.19 Å, 2 Cu at 2.69 Å and 8 Au at 2.90 to 3.16 Å", "Au3": "2 Ga at 2.61 and 3.00 Å, 2 Cu at 2.62 and 2.63 Å and 6 Au at 2.82 to 2.95 Å", "Ga": "2 Cu at 2.53 Å, 7 Au at 2.61 to 3.19 Å and 1 Ga at 2.87 Å"}, "shortest_distances_of_other_pairs_Å": {"Cu–Cu": 3.9}, "lowest_mixture_of_other_formulas": [{"formula": "CuAu2", "space_group": "I4/mmm", "share_of_atoms": 0.545, "formation_energy_eV_per_atom": -0.046, "structure_is_from": "Alexandria"}, {"formula": "Au3Ga2", "space_group": "Pnma", "share_of_atoms": 0.455, "formation_energy_eV_per_atom": -0.187, "structure_is_from": "Alexandria"}], "energy_above_that_mixture_meV_per_atom": 85}, "notes_on_the_results": {"notes": ["No lower state came from starting with parallel spins."]}, "run_times": {"relaxation_and_ground_state": ["The learned potential PET-MAD, first guess at the structure, which DFT may not use (11 atoms): 13 s on 4 vCPUs (AMD EPYC).", "r²SCAN single point, 2 runs (11 atoms): 19 s (48 k-points, spin-polarised) and 20 s (192 k-points, light settings) on 4 vCPUs (Intel Xeon).", "r²SCAN single point, 3 runs (11 atoms): from 9 s (504 k-points) to 26 s (192 k-points, spin-polarised, light settings) on 16 vCPUs, summing to 48 s.", "r²SCAN relaxation, 2 runs (11 atoms, 6 steps): 16 s (200 k-points) and 16 s (504 k-points) on 16 vCPUs (AMD EPYC).", "r²SCAN single point with band energies (11 atoms, 294 k-points, bands at 320 k-points): 37 s on 16 vCPUs (Intel Xeon).", "r²SCAN single point with density of states (11 atoms, 96 k-points, 768-point k-mesh for the density of states): 14 s on 16 vCPUs (Intel Xeon).", "r²SCAN+SOC single point with density of states (11 atoms, 96 k-points, 768-point k-mesh for the density of states): 2.3 min on 16 vCPUs (Intel Xeon).", "Together these used 75 vCPU-minutes."]}}